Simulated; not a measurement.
{"formula": "TlMnCl4", "space_group": "Cccm", "property": "magnetic ground state among collinear orders", "method": {"name": "r²SCAN+U+rVV10 (U = 1.7 eV on Mn)", "program": "dft", "known_error": "On oxides and halides with a U in our tests, it told rightly whether a magnet has a net moment or is an antiferromagnet in 158 of 184, missed measured ordered moments by 0.3 μB on average, and gave an order to 10 of 11 that really have none. Its competing phases and elements may have used any of our builds. Put on one zero, their energies agreed within 0.13 meV per atom in nine of ten, but about one magnetic run in fifty ended in another state."}, "notes": ["The moments are spins alone, and a site's is that within a sphere whose radius is about 0.4 of its atom's shortest bond.", "A label such as Cl1 counts that element's sites, in the structure's order.", "The values with spin–orbit coupling rest on a further run, with no atom moved and the spins started along c. All the others leave it out.", "In our tests on five chlorides and bromides, the gap in r²SCAN with a U was up to 1.5 eV too narrow."], "caution": "Some of these results are doubtful; see the notes after them.", "values": {"magnetic_order": "antiferromagnetic", "kind_of_order_is_decided_in_this_method": false, "net_moment_μB_per_formula_unit": 0.0, "site_moments_μB": {"Mn": [3.75, -3.75], "Cl1": [0.05, -0.05]}, "with_spin_orbit": {"sizes_of_spin_moments_μB": {"Mn": 3.75}}, "without_it_on_the_same_k_points": {"sizes_of_spin_moments_μB": {"Mn": 3.75}}, "list_of_orders": [{"order": "the ground state's order (spins opposed in none of the Mn–Mn pairs at 3.62 Å and all at 7.82 Å)", "energy_meV_per_magnetic_atom": -0.6}, {"order": "spins opposed in none of the Mn–Mn pairs at 3.62 Å and half at 7.82 Å", "energy_meV_per_magnetic_atom": -0.3}, {"order": "parallel spins", "energy_meV_per_magnetic_atom": 0}, {"order": "spins opposed in half of the Mn–Mn pairs at 3.62 Å and all at 7.82 Å", "energy_meV_per_magnetic_atom": 11.9}, {"order": "spins opposed in all of the Mn–Mn pairs at 3.62 Å and all at 7.82 Å", "energy_meV_per_magnetic_atom": 28}]}, "structure": {"cell": {"a": 9.933, "b": 12.091, "c": 7.249}, "sites": [["Tl", "4e", 0.25, 0.25, 0], ["Mn", "4a", 0, 0, 0.25], ["Cl", "8h", 0, 0.1874, 0.25], ["Cl", "8l", 0.172, 0.9958, 0]], "relaxed_in": "r²SCAN+U+rVV10 (U = 1.7 eV on Mn)", "starting_structure": "a calculated one from the Alexandria database"}, "ground_state": {"method": "r²SCAN+U+rVV10", "program": "dft", "energy_above_hull_meV_per_atom": 156}, "notes_on_the_results": {"notes": ["By their coarse meshes of k-points, the list's energies can be several meV off.", "The magnetic order is undecided, since the lowest states are too close to rank with confidence. One of them has a net moment of 4.0 μB per formula unit, and the values are for another. Spins are parallel out to 7.25 Å, and opposed in all of the Mn–Mn pairs at 7.82 Å and in all at 8.62 Å. The spins form alternating (010) layers, 6.0 Å apart.", "This is the lowest state found from nine collinear starts. The list's distances and energies, per Mn, are from rougher runs with fewer k-points, on the structure relaxed from parallel spins. With the full k-points, and relaxed only where that promised a gain, this state lies 0.5 meV per Mn below parallel spins. Relaxing this order promised next to no gain, so its structure is the one to which the parallel start relaxed. The gap depends on the order: in r²SCAN+U+rVV10 and on the same k-points, another state, with a net moment of 4.0 μB per formula unit, has a gap that is 0.20 eV narrower. The list leaves out further states, from +11.9 up.", "The electrons with a U may settle in several states, and this is the lowest that a search found in this cell."]}}